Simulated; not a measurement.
{"material": "amorphous Si₆₆B₃₄ oxide", "nominal_atomic_percent": {"B": 12.01, "O": 64.66, "Si": 23.32}, "how_its_cells_were_made": "The learned potential PET-MAD-S 1.6 cooled 6 melts of about 100 atoms (starting temperature 4200 to 4500 K) at 120 K/ps, with its pressure corrected to DFT's, to 45% of their starting temperature, and then to 300 K in a few ps. VASP, in r²SCAN+rVV10 without spin, then relaxed each glass's atoms and volume at 0 K. Springs kept the hot anions from pairing. So fast a quench leaves more disorder than a real glass has, and the composition may really crystallise or unmix.", "cell": "Number 5 of 6. One cell's values scatter about the glass's.", "atoms_in_the_cell": {"B": 12, "O": 64, "Si": 23}, "structure": {"method": "A learned potential's quench, last relaxed in r²SCAN+rVV10 by our DFT code.", "cubic_cell_side_angstrom": 11.208, "positions_angstrom": {"B": [[2.34, 2.21, 5.1], [6.48, 7.14, 7.38], [10.7, 8.39, 9.51], [9.24, 2.57, 9.22], [10.58, 6.24, 3.54], [5.07, 0.31, 2.28], [8.27, 3.98, 7.28], [6.73, 11.06, 7.75], [1.82, 7.11, 3.42], [11.09, 2.52, 5.39], [5.07, 10.04, 6.08], [7.05, 0.79, 0.99]], "O": [[10.19, 3.51, 5.58], [6.88, 1.2, 7.66], [0.73, 6.32, 3.56], [10.86, 1.83, 0.61], [10.09, 10.69, 11.01], [5.81, 1.82, 5.33], [10.67, 1.21, 5.44], [5.4, 7.42, 3.7], [1.78, 8.47, 3.58], [7.83, 8.33, 3.87], [4.3, 7.85, 1.29], [6.42, 0.56, 2.19], [1.2, 0.46, 10.19], [6.82, 4.73, 9.45], [5.89, 9.65, 5.05], [4.38, 10.89, 1.29], [8.65, 3.12, 10.34], [0.32, 5.56, 6.67], [7.49, 5.08, 2.72], [3.01, 7.8, 10.16], [7.18, 7.76, 8.38], [5.01, 5.45, 1.96], [9.24, 9.22, 1.86], [3.89, 0.32, 9.99], [5.54, 6.21, 7.75], [7.05, 3.67, 6.77], [1.16, 2.89, 5.08], [0.75, 8.44, 9.01], [6.4, 0.44, 11.02], [4.19, 4.53, 9.31], [2.44, 0.96, 5.61], [5.14, 9.3, 10.5], [8.99, 3.08, 8.0], [3.44, 2.86, 4.6], [8.86, 5.18, 6.95], [2.31, 11.03, 7.93], [9.66, 8.62, 8.65], [8.05, 9.03, 10.65], [5.33, 6.65, 10.39], [10.46, 8.58, 4.18], [1.28, 5.82, 9.2], [8.38, 5.51, 0.28], [5.59, 10.48, 7.26], [10.12, 1.53, 9.32], [5.61, 3.19, 3.12], [1.16, 9.81, 5.8], [4.4, 0.82, 3.35], [2.46, 7.02, 7.54], [10.5, 8.19, 10.87], [7.69, 10.35, 8.39], [4.69, 2.71, 7.48], [2.53, 4.27, 7.3], [9.02, 10.69, 4.1], [6.55, 3.7, 0.69], [8.29, 1.33, 1.03], [2.61, 2.31, 8.98], [9.47, 3.73, 1.76], [2.99, 6.49, 3.14], [6.67, 7.4, 6.06], [3.72, 9.93, 5.94], [9.86, 5.92, 4.65], [0.37, 10.8, 3.54], [9.99, 1.67, 3.04], [9.9, 6.29, 2.34]], "Si": [[2.5, 0.72, 9.27], [2.38, 10.74, 6.35], [10.16, 5.07, 5.98], [9.45, 9.28, 0.26], [6.43, 8.18, 4.67], [1.92, 7.35, 9.08], [4.96, 10.84, 10.98], [7.6, 4.26, 10.77], [0.68, 9.39, 4.3], [8.1, 8.92, 9.01], [10.3, 0.48, 4.04], [9.6, 2.14, 1.56], [1.63, 5.58, 7.59], [9.11, 9.19, 3.48], [6.11, 2.35, 6.82], [4.83, 2.19, 4.1], [4.45, 7.9, 10.9], [6.15, 4.35, 2.15], [4.44, 6.84, 2.55], [5.44, 5.55, 9.22], [3.52, 3.45, 8.29], [8.83, 5.2, 1.82], [10.88, 0.81, 10.56]]}}, "density": {"method": "The volume that VASP's r²SCAN+rVV10 gave after the learned potential's quench.", "known_error": "It was 4% from the measured density (root mean square) in 45 oxide glasses and dense films.", "g_per_cm3": 2.12}, "thermal_conductivity": {"method": "Calculated by the harmonic theory of Allen and Feldman, in r²SCAN+rVV10 without spin, by our plane-wave PAW DFT code. That relaxed the cell's atoms again at its volume, to 0.003 eV/Å, and found its force constants by perturbation theory, at 500 eV and Γ. They were interpolated to 4×4×4 wavevectors, with the long-ranged forces of the Born charges. A mode's diffusivity sums its couplings to the others by the heat flux, and we gave that sum's delta function a Gaussian's standard deviation of 1.7 meV, which is four spacings of the lower half of the modes. The modes have Bose–Einstein statistics, and the structure is frozen at every temperature. Anharmonicity, the long free paths of sound waves, any electrons' heat and a film's interfaces are left out.", "known_error": "It usually reads low, and it failed its check on films. For about 55 bulk oxide glasses at room temperature, it gave a median 0.8 of the measured value, and 0.65 to 1.1 for eight in ten. About a quarter of those were measured as diffusivities, which we multiplied by our own heat capacities. For 19 oxide and nitride films the median was 0.8 too, but that range was 0.5 to 1.6, and it predicted the changes between one laboratory's films no better than assuming none. In–Zn and In–Ga–Zn oxides read 0.45 to 0.75, and no oxide of Hf or Zr could be checked. Other temperatures are nearly unchecked, and the cold values can be much lower still, as Si₃N₄'s was at 100 K.", "at_300_k_w_per_m_k": 0.821, "along_x_y_and_z_at_300_k_w_per_m_k": [0.948, 0.692, 0.823], "by_temperature_w_per_m_k": {"100 K": 0.42, "150 K": 0.571, "200 K": 0.679, "250 K": 0.759, "300 K": 0.821, "400 K": 0.91, "500 K": 0.97, "600 K": 1.01}}, "dielectric_response": {"method": "Perturbation theory in r²SCAN+rVV10 by our DFT code, on a shifted 2×2×2 mesh, with the ions' part from the harmonic modes at Γ. One soft mode can dominate that part in a cell.", "known_error": "These weren't themselves checked against measurements. In 356 oxide cells both constants were a median 2% above those of a method in VASP, whose static constant erred by about 25% against measured oxides. That one was 1.6 to 1.8 times too high for five of nine films with much La or Zr, and only 0.4 to 0.6 of the four highest measured constants, those of Nb₂O₅, SrTa₂O₆, LaLuO₃ and a bismuth borate.", "electronic_dielectric_constant": 2.15, "static_dielectric_constant": 3.68, "mean_born_charges_e": {"B": 2.27, "O": -1.59, "Si": 3.24}}, "run_times": ["r²SCAN+rVV10 relaxation, perturbation theory with a field and Allen–Feldman sums in our DFT code (99 atoms): 324 s on 16 vCPUs (AMD EPYC)."]}